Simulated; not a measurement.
{"formula": "LiGa(BO3)(OH)·H2O", "space_group": "Cc", "property": "electric field gradients and quadrupole couplings", "method": {"name": "r²SCAN+rVV10", "program": "dft", "known_error": "In our tests on 74 crystals, 83 quadrupole couplings of various elements lay typically 10% from the measured ones, and within 25% four times in five, though small ones can be far off."}, "notes": ["The gradients are for atoms at rest. Vzz is the tensor's principal value of largest size. A coupling is the size of eQVzz/h, for the isotope's tabulated quadrupole moment Q (Stone, IAEA, INDC(NDS)-0833, 2021). A site's number counts its element's sites in the structure's order.", "Our tests had no ²H. Where water or a CH₃, NH₃ or NH₄ group turns, a measured coupling is an average, and can be far smaller.", "The remaining notes are on the crystal's structure and ground state.", "The gap in r²SCAN+rVV10 is typically 20 to 30% too narrow, by our tests."], "caution": "Some of these results are doubtful; see the notes after them.", "structure": {"cell": {"a": 4.814, "b": 8.342, "c": 11.567, "beta": 91.98}, "sites": [["Li", "4a", 0, -0.0024, 0], ["Ga", "4a", 0.0063, 0.3333, 0.1162], ["H", "4a", 0.0322, 0.1203, 0.3095], ["H", "4a", 0.1717, 0.3937, 0.3032], ["H", "4a", 0.1938, 0.0456, 0.8092], ["B", "4a", 0.0006, 0.3358, 0.5627], ["O", "4a", 0.0234, 0.0077, 0.3339], ["O", "4a", 0.1386, 0.4792, 0.5564], ["O", "4a", 0.1451, 0.1946, 0.5656], ["O", "4a", 0.2162, 0.1656, 0.0657], ["O", "4a", 0.5045, 0.1618, 0.7749]], "relaxed_in": "r²SCAN+rVV10", "starting_structure": "a calculated one from the Materials Project"}, "values": {"sites": {"Li": {"Vzz_1e21_V_per_m2": -0.072, "asymmetry": 0.14, "isotope": "7Li", "quadrupole_coupling_size_MHz": 0.07, "highest_NQR_line_MHz": 0.035}, "Ga": {"Vzz_1e21_V_per_m2": -1.93, "asymmetry": 0.43, "Vzz_axis": "towards a neighbouring O", "isotope": "69Ga", "quadrupole_coupling_size_MHz": 7.97, "highest_NQR_line_MHz": 4.11}, "H1": {"Vzz_1e21_V_per_m2": 3.39, "asymmetry": 0.11, "isotope": "2H", "quadrupole_coupling_size_MHz": 0.234, "highest_NQR_line_MHz": 0.182}, "H2": {"Vzz_1e21_V_per_m2": 3.77, "asymmetry": 0.05, "isotope": "2H", "quadrupole_coupling_size_MHz": 0.26, "highest_NQR_line_MHz": 0.199}, "H3": {"Vzz_1e21_V_per_m2": 3.31, "asymmetry": 0.12, "isotope": "2H", "quadrupole_coupling_size_MHz": 0.228, "highest_NQR_line_MHz": 0.178}, "B": {"Vzz_1e21_V_per_m2": 2.61, "asymmetry": 0.01, "isotope": "11B", "quadrupole_coupling_size_MHz": 2.56, "highest_NQR_line_MHz": 1.28}, "O1": {"Vzz_1e21_V_per_m2": -13.2, "asymmetry": 0.84, "isotope": "17O", "quadrupole_coupling_size_MHz": 8.19, "highest_NQR_line_MHz": 2.23}, "O2": {"Vzz_1e21_V_per_m2": 7.64, "asymmetry": 0.61, "isotope": "17O", "quadrupole_coupling_size_MHz": 4.73, "highest_NQR_line_MHz": 1.33}, "O3": {"Vzz_1e21_V_per_m2": 7.78, "asymmetry": 0.49, "isotope": "17O", "quadrupole_coupling_size_MHz": 4.81, "highest_NQR_line_MHz": 1.39}, "O4": {"Vzz_1e21_V_per_m2": 7.63, "asymmetry": 0.39, "isotope": "17O", "quadrupole_coupling_size_MHz": 4.72, "highest_NQR_line_MHz": 1.38}, "O5": {"Vzz_1e21_V_per_m2": 10.2, "asymmetry": 0.73, "isotope": "17O", "quadrupole_coupling_size_MHz": 6.3, "highest_NQR_line_MHz": 1.74}}}, "ground_state": {"method": "r²SCAN+rVV10", "program": "dft", "energy_above_hull_meV_per_atom": 32, "magnetic_order": "none"}, "notes_on_the_results": {"notes": ["By Löwdin's projections, Ga's p orbital along the axis of Vzz holds 0.40 electrons, and the two across it 0.39 each on average. These counts move charge from anions to cations, so they compare only between sites with like neighbours, and to about 0.03 electron. In our tests an imbalance of under 0.2 electron followed the gradient poorly.", "Where the asymmetry is near 1, Vzz's sign and axis say little."]}, "run_times": {"this_property": ["r²SCAN+rVV10 single point with electric field gradients (22 atoms, 192 k-points): 9 s on 16 vCPUs (AMD EPYC).", "r²SCAN+rVV10 single point (22 atoms, 192 k-points): 9 s on 16 vCPUs (AMD EPYC).", "Together these used 4.8 vCPU-minutes."]}}